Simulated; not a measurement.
{"step": "CO2* → CO* + O*", "face": "Ru(10-15)", "about": "Part of a network of reactions for the thermal atomic layer deposition of Ru on itself. The slab was cut from the crystal at rev-vdW-DF2's lattice (a = 2.711, c = 4.276 Å), and is 7.2 Å thick, with its lowest 50% of atoms held. It has narrow (0001) terraces, between steps of both close-packed sorts. In rev-vdW-DF2's tests of this slab with Cl, CO and an adatom, a finer k-mesh than the energies' moved an energy of adsorption by up to 0.01 eV (0.6%), a wider cell (where the site was the same) by 0.01 eV (0.6%), and more held layers by 0.13 eV (7.0%), where the percentages are of those energies' mean size.", "method": "Plane-wave PAW DFT in our DFT code. rev-vdW-DF2 made the structures and vibrations, from starts that learned potentials proposed, and r²SCAN+rVV10, optB88-vdW and RPBE are single points on those structures. optB88-vdW is close kin to rev-vdW-DF2, so their agreement shows little, and RPBE has no dispersion, so it binds large fragments too weakly. A star marks what is adsorbed. Each fragment is alone in its cell on a clean face, where a film that grows is crowded and rough. Energies are electronic, with no zero-point energy unless they say so. The slab is Ru80, with its lowest 40 atoms held, in a cell of 1.35 nm² by 22.5 Å, with a dipole correction. Its k-mesh is 2×2 shifted for structures and 3×3 for energies, which are extrapolated from a Gaussian smearing of 0.2 eV. Each energy had a search for lower electronic states. rev-vdW-DF2's also tested for a magnet, and the other methods have spin only where it found one. Wavenumbers are with the slab held still, so by the reduced mass the stretch of a bond to one of its atoms is too low, by up to about half where that atom is much the lighter. Reactants and products are each at their lowest found, and apart, from runs that aren't among those timed here. Free molecules and solids were relaxed in rev-vdW-DF2 too, in cells and meshes of their own, and each method has one cutoff for them and the slab. Atoms count as bonded within 1.22 times the sum of their covalent radii plus 0.1 Å, and hollows of different stacking aren't told apart.", "search": "The learned potential PET-MAD began 18 scans and 40 guesses with the bonds half made, and refined the lowest, which it also tried at 24 other places. Another learned potential climbed from 32 copies of the lowest tops. DFT tried 4 of the lowest paths, and a lower one may exist. Moves between sites and conformers are taken to be faster than the step. One calculator jumped between all these structures, which is the likely cause of any warning on its trajectory's energy.", "known_errors": ["Against 15 barriers of small molecules on Ru, Rh, Ir and NiAl, derived from measurements (three are those of functionals that match molecular beams, one of them RPBE), the mean absolute error was 0.41 eV (46% of the mean size) in rev-vdW-DF2, 0.50 (55%) in r²SCAN+rVV10, 0.35 (39%) in optB88-vdW and 0.16 (18%) in RPBE. On average rev-vdW-DF2 put the 7 from the gas 0.56 eV (77%) too low, the 5 splittings on the surface 0.29 eV (31%) too low and the 3 recombinations 0.28 eV (22%) too high. In rev-vdW-DF2, 29 differences between them of over 0.2 eV (0.87 on average) were 58% off, and 86% had the right sign. So rev-vdW-DF2 missed our pass mark (0.2 eV and 25%, with differences under 50% off and 85% right in sign). RPBE met it. Trends between faces are barely tested. No measured case had a halogen, a precursor or a large ligand, or was on Mo or a silicide.", "A random 162 steps were searched again on PET-MAD alone, about three times as hard and from another seed. In rev-vdW-DF2 its top was over 0.1 eV lower (about 14% of a typical barrier) in 24, and that much higher in 11. Only 10 of the lower ones were converged saddles that lead to the products, and those were at most 0.5 eV lower.", "As a test of the program alone, VASP made r²SCAN+rVV10 single points on the same structures for 1099 steps of smaller fragments without spin. Its barriers differed from our DFT code's by a mean 0.004 eV (0.6% of their mean size), and by at most 0.03."], "outcome": "The top is a saddle that was converged on DFT's forces, with a negative curvature along its mode. DFT relaxations from its two sides gave the structures before and after it. Those could stop at 0.05 eV/Å, so either may be a shelf and no true minimum.", "top_above_the_reactants_eV": {"rev-vdW-DF2": 0.54, "r²SCAN+rVV10": 0.62, "optB88-vdW": 0.55, "RPBE": 0.56, "range": "0.08 eV, 14% of their mean size (0.08 eV without RPBE)"}, "top_above_the_free_molecule_eV": {"rev-vdW-DF2": -0.65, "r²SCAN+rVV10": -0.86, "optB88-vdW": -0.59, "RPBE": 0.37, "range": "1.23 eV, 199% of their mean size (0.27 eV without RPBE)", "signs": "differ, but only by RPBE's"}, "reaction_energy_eV": {"rev-vdW-DF2": -0.99, "r²SCAN+rVV10": -1.0, "optB88-vdW": -0.97, "RPBE": -0.99, "range": "0.03 eV, 3% of their mean size (0.03 eV without RPBE)", "signs": "agree"}, "rates": {"about": "By transition-state theory, at kT/h over the highest in free energy of the top and the two sides, with no tunnelling, diffusion or count of equivalent paths. Where two fragments meet, a constant is per site, and is to be multiplied by both coverages. The adsorbate's atoms vibrate harmonically on a rigid slab, with imaginary modes and those under 50 cm⁻¹ raised to that, which understates the entropy of what is loosely bound.", "°C": [200, 300, 400], "forward": {"rev-vdW-DF2_zero_point_change_to_the_top_eV": -0.06, "rev-vdW-DF2_prefactor_over_the_top_at_300_°C_per_s": "7.2e+12", "log10_rate_constant_per_s": {"rev-vdW-DF2": [7.7, 8.6, 9.3], "r²SCAN+rVV10": [6.8, 7.9, 8.7], "optB88-vdW": [7.6, 8.6, 9.3], "RPBE": [7.5, 8.5, 9.2], "range": [0.9, 0.7, 0.6], "range_without_RPBE": [0.9, 0.7, 0.6]}}, "backward": {"rev-vdW-DF2_zero_point_change_to_the_top_eV": -0.02, "rev-vdW-DF2_prefactor_over_the_top_at_300_°C_per_s": "8.3e+12", "log10_rate_constant_per_s": {"rev-vdW-DF2": [-3.2, -0.4, 1.6], "r²SCAN+rVV10": [-4.2, -1.2, 0.9], "optB88-vdW": [-3.1, -0.3, 1.7], "RPBE": [-3.4, -0.5, 1.5], "range": [1.1, 0.9, 0.8], "range_without_RPBE": [1.1, 0.9, 0.8]}}, "from_the_gas": {"about": "Of an ideal gas that is trapped at every collision, and then either leaves or takes this step, on 15 sites a nm².", "collisions_per_site_and_s_at_10_Pa": [12000.0, 11000.0, 10000.0], "log10_chance_per_collision": {"rev-vdW-DF2": [0.0, 0.0, 0.0], "r²SCAN+rVV10": [0.0, 0.0, 0.0], "optB88-vdW": [0.0, 0.0, 0.0], "RPBE": [-7.0, -6.3, -5.8], "range": [7.0, 6.3, 5.8], "range_without_RPBE": [0.0, 0.0, 0.0]}}}, "in_rev-vdW-DF2": {"apart": {"CO2*": "O to 1 Ru; C to 1 Ru; O to 2 Ru", "CO*": "C to 3 Ru; O to 2 Ru", "O*": "O to 2 Ru"}, "along_the_path": {"before": {"eV_against_the_top_on_the_structures_mesh": -0.48, "parting_O1–C2_Å": 1.36, "bonded": "O to 2 Ru; C to 3 Ru; O to 1 Ru"}, "top": {"eV_against_the_top_on_the_structures_mesh": 0.0, "parting_O1–C2_Å": 1.83, "bonded": "O to 2 Ru; C to 3 Ru; O to 1 Ru"}, "after": {"eV_against_the_top_on_the_structures_mesh": -0.7, "parting_O1–C2_Å": 3.06, "bonded": "O to 2 Ru; C to 3 Ru"}}, "at_the_top": {"bonds_to_the_slab_Å": {"O1–Ru(s)": [1.97, 1.98], "C2–Ru(s)": [2.12, 2.12, 2.3], "O3–Ru(s)": [2.22]}, "own_bonds_Å": {"C2–O3": 1.24}, "bader_charge_e": -1.21, "bader_charges_e": {"O1": -0.81, "C2": 0.67, "O3": -1.07}, "work_function_eV": {"clean": 4.87, "with_it": 5.09}, "d_band_centre_of_the_bonded_atoms_when_clean_eV": -1.45, "largest_move_of_a_slab_atom_Å": 0.1, "wavenumbers_cm-1": "461i 167 238 301 303 351 378 569 1401", "structure_Å": "O1 0.00 0.00 1.01; C2 -1.62 -0.18 0.19; O3 -2.47 -0.27 1.10; Ru(s) 1.00 -1.32 -0.08; Ru(s) 0.69 1.50 -0.08; Ru(s) -1.28 -1.52 -1.42; Ru(s) -1.57 1.21 -1.42; Ru(s) -3.72 -0.40 -0.73"}}, "notes": ["No barrier was sought between the gas and its adsorbed state."], "run_times": ["a search for a fragment's poses with the learned potential PET-MAD (83 atoms): 687 s on 16 vCPUs (Intel Xeon).", "a search for a step's saddles with the learned potential PET-MAD (83 atoms): 648 s on 16 vCPUs (Intel Xeon).", "rev-vdW-DF2 search for a saddle and its ends in our DFT code, with the learned potential PET-MAD choosing the steps, 2 runs (83 atoms): 952 to 1,622 s each on 16 vCPUs (Intel Xeon).", "rev-vdW-DF2 relaxation of a slab in our DFT code (80 atoms): 45 s on 16 vCPUs (AMD EPYC).", "rev-vdW-DF2 single point on a slab in our DFT code, with a search for lower electronic states, 3 runs (80 to 83 atoms): 29 to 677 s each on 16 vCPUs (AMD EPYC, Intel Xeon).", "r²SCAN+rVV10 single point on a slab in our DFT code, with a search for lower electronic states, 2 runs (80 to 83 atoms): 156 to 184 s each on 16 vCPUs (AMD EPYC).", "optB88-vdW single point on a slab in our DFT code, with a search for lower electronic states, 2 runs (80 to 83 atoms): 54 to 68 s each on 16 vCPUs (AMD EPYC).", "RPBE single point on a slab in our DFT code, with a search for lower electronic states, 2 runs (80 to 83 atoms): 37 to 110 s each on 16 vCPUs (AMD EPYC, Intel Xeon).", "searches for saddles and their ends with a learned potential, and not DFT (83 atoms): 18 s on one shared H100.", "rev-vdW-DF2 force constants of an adsorbate by finite differences in our DFT code (83 atoms): 287 s on 16 vCPUs (AMD EPYC)."]}